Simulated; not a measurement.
{"formula": "K3Sr2SbO6", "space_group": "C2/m", "property": "Bader charges", "method": {"name": "r²SCAN, with Bader's analysis of the density", "program": "our DFT code", "known_error": "In our tests on over 100 crystals, our DFT code's and VASP's mean charges of an element differed by 0.01 e in the median, and by about 0.3 e at most, in perchlorates, where our DFT code's match a calculation with all the electrons."}, "notes": ["A Bader charge is not an oxidation state: in a salt it's usually smaller, and in an alloy it also counts how the atoms share the space.", "Our own script averages the atoms' charges, and gives any maximum of the density on a bond between two like atoms of a non-metal or metalloid to those atoms.", "The values leave out spin–orbit coupling.", "The remaining notes are on the crystal's structure and ground state.", "The gap in r²SCAN is typically 20 to 30% too narrow, by our tests."], "values": {"mean_charges_e": {"K": 0.81, "Sr": 1.57, "Sb": 2.91, "O": -1.42}, "mean_basin_volumes_Å3": {"K": 19.4, "Sr": 17.1, "Sb": 9.7, "O": 16.2}}, "structure": {"cell": {"a": 6.126, "b": 10.603, "c": 6.474, "beta": 108.59}, "sites": [["K", "2a", 0, 0, 0], ["K", "4g", 0, 0.3359, 0], ["Sr", "4h", 0, 0.1669, 0.5], ["Sb", "2d", 0, 0.5, 0.5], ["O", "4i", 0.287, 0, 0.6869], ["O", "8j", 0.2011, 0.362, 0.6889]], "relaxed_in": "r²SCAN", "starting_structure": "a calculated one from the Alexandria database"}, "ground_state": {"method": "r²SCAN", "program": "our DFT code", "energy_above_hull_meV_per_atom": 0, "magnetic_order": "none"}, "run_times": {"this_property": ["Our DFT code, r²SCAN single point with Bader charges (12 atoms, 192 k-points): 40 s on 4 vCPUs (Intel Xeon)."]}}